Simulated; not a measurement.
{"formula": "Ni2RuInB", "space_group": "P4/mmm", "property": "orbital make-up of the electronic states", "method": {"name": "r²SCAN, with Löwdin's projections of the states", "program": "our DFT code", "known_error": "In our tests on 61 crystals, our DFT code and VASP agreed within 0.05 eV on a centre and 1 point on a share nine times in ten, but another choice of orbitals often changes a share by 10 to 60% of itself, and typically moves a centre by 0.1 eV, or by 0.3 for an early metal's d and 0.7 for a metal's p."}, "notes": ["Our DFT code projects the states on free atoms' orbitals, made orthogonal by Löwdin's method, and our own script averages over energy, so counts and shares are approximate.", "A shell's centre is the mean energy of the middle 80% of its filled states, over all its element's atoms, and its marks are the means around their 10% and 90% points. Its count includes its share of the bonds, so a formally empty shell has one too.", "Energies are from the Fermi level, and states are counted down to −12 eV, or −17 for In 5s, In 5p and B 2p. A shell may have gaps between its marks, so its centre is a mean and needn't be a level. Weight in a distant band can pull a mark far out, and the centre too.", "Densities of states are of both spins, and are converged to about 5%, except beside narrow peaks and in dips. Those at the Fermi level are averaged over about 0.1 eV, so beside a steep edge they take in its tail.", "The rest of the states lies in shells that aren't named, such as most elements' outer s, or in no orbital, as between the atoms. Most metals' empty p shells aren't projected on, so their neighbours' counts and shares take in part of that weight.", "These states are calculated without spin–orbit coupling, which would split In 5p."], "structure": {"cell": {"a": 3.913, "c": 4.043}, "sites": [["Ni", "2e", 0, 0.5, 0.5], ["Ru", "1a", 0, 0, 0], ["In", "1c", 0.5, 0.5, 0], ["B", "1b", 0, 0, 0.5]], "relaxed_in": "r²SCAN", "starting_structure": "a calculated one from the Alexandria database"}, "values": {"filled_shells": {"Ni 3d": {"electrons_per_atom": 8.8, "centre_eV": -1.87, "lower_mark_eV": -3.9, "upper_mark_eV": -0.6}, "Ru 4d": {"electrons_per_atom": 7.4, "centre_eV": -2.64, "lower_mark_eV": -5.8, "upper_mark_eV": -0.6}, "In 5s": {"electrons_per_atom": 1.1, "centre_eV": -6.49, "lower_mark_eV": -7.8, "upper_mark_eV": -3.8}, "In 5p": {"electrons_per_atom": 2.1, "centre_eV": -3.59, "lower_mark_eV": -7.4, "upper_mark_eV": -2.0}, "B 2p": {"electrons_per_atom": 2.6, "centre_eV": -4.59, "lower_mark_eV": -6.9, "upper_mark_eV": -2.0}}, "states_at_the_fermi_level_per_eV_per_atom": 0.2, "mean_states_per_eV_per_atom_in_ranges_from_the_fermi_level": {"−1.5 to 0 eV": 1.35, "−0.3 to 0 eV": 0.47, "0 to 0.3 eV": 0.2, "0 to 1.5 eV": 0.36}, "shares_at_the_fermi_level_percent": {"Ni 3d": 52, "Ru 4d": 35, "In 5p": 5, "B 2p": 4, "the rest": 4}, "states_at_the_fermi_level_per_eV_per_atom_of_its_element": {"Ni 3d": 0.27, "Ru 4d": 0.36, "In 5s": 0.002, "In 5p": 0.049, "B 2p": 0.041}}, "ground_state": {"method": "r²SCAN", "program": "our DFT code", "energy_above_hull_meV_per_atom": 52, "magnetic_order": "none"}, "notes_on_the_results": {"notes": ["Within 1.5 eV of the Fermi level the density of states, per eV and atom and averaged over about 0.1 eV, is highest (2.24) at −0.90 eV. It stays above half of that from −2.18 to −0.58 eV, which reaches beyond those 1.5 eV. Within 1.5 eV of the Fermi level it is lowest (0.18) at +0.05 eV."]}, "run_times": {"this_property": ["Our DFT code, r²SCAN single point with density of states (5 atoms, 9×9×9 k-mesh, 4,624-point k-mesh for the density of states): 25 s on 4 vCPUs (AMD EPYC)."]}}